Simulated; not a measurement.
{"formula": "Ba2WO5", "space_group": "Pnma", "property": "pair of antisites", "of": {"defect": "Ba and W on each other's sites", "charge": 0}, "method": {"name": "r²SCAN supercell, relaxed in a fixed cell", "program": "dft", "known_error": "It wasn't checked against measurement; in seven tests a larger cell changed it by up to 0.34 eV, and may change it by more where the two atoms aren't neighbours or leave their sites."}, "notes": ["Two nearby atoms of unlike elements, from among Ba and W, were exchanged in a supercell of 128 atoms that repeats every 13.7 Å, and all atoms were relaxed in the fixed cell.", "Only the neutral defect was calculated, though in a crystal with a gap a charged one may cost less.", "An element's sites are numbered in the order in which the structure lists them.", "The values leave out spin–orbit coupling.", "The remaining notes are on the crystal's structure and ground state.", "In a wide-gap oxide of Ti, V, Nb, Ta, Mo or W, the gap in r²SCAN is typically 0 to 15% below the measured edge of absorption, by our tests."], "values": {"energy_to_exchange_two_nearby_atoms_eV": 6.9}, "structure": {"cell": {"a": 7.422, "b": 5.736, "c": 11.533}, "sites": [["Ba", "4c", 0.0218, 0.25, 0.2144], ["Ba", "4c", 0.3229, 0.25, 0.9157], ["W", "4c", 0.322, 0.25, 0.5657], ["O", "4a", 0, 0, 0], ["O", "4c", 0.225, 0.25, 0.4092], ["O", "4c", 0.4734, 0.25, 0.6947], ["O", "8d", 0.1768, 0.0104, 0.6143]], "relaxed_in": "r²SCAN", "starting_structure": "a calculated one from the Materials Project"}, "ground_state": {"method": "r²SCAN", "program": "dft", "energy_above_hull_meV_per_atom": 0, "magnetic_order": "none"}, "notes_on_the_results": {"notes": ["The cheapest pair is Ba2–W (3.52 Å), whose exchange takes 6.90 eV.", "The mean distance to the atoms that were nearest to each site goes from 2.88 to 2.58 Å with W on Ba2's site (10 O, which end at 1.75 to 3.68 Å) and from 1.87 to 2.54 Å with Ba on W's site (4 O, which end at 2.37 to 2.71 Å). The distances that shorten by 0.4 Å or more, to under 3.6 Å, are 1 O–W from 2.73 to 1.75 Å, 1 O–W from 2.78 to 1.88 Å, 1 O–W from 2.89 to 1.89 Å, 1 Ba–O from 2.88 to 2.45 Å, 1 O–W from 2.89 to 1.99 Å, 2 O–W from 2.92 to 2.11 Å and 24 more, which may include new bonds. Besides, 1 W, 1 Ba and 8 O move by 0.6 to 1.9 Å.", "The crystal's gap in r²SCAN is 3.25 eV, and the swap leaves 8.0 electrons in it, about 0.6 eV above the valence band (from 0.3 to 0.9 eV in this cell). Further filled levels lie up to about 0.3 eV above the valence band.", "A learned potential (PET-OMat) gave DFT its first guess, and found no other low minimum by pushing the atoms around this pair, leaving aside any in which it goes back. Further pairs were relaxed only with that potential, which puts Ba1–W (3.54 Å), Ba1–W (3.55 Å), Ba2–W (4.04 Å) and 2 more higher, though it can misrank them."]}, "run_times": {"this_property": ["The learned potential PET-OMat, relaxations of a supercell with an antisite pair (128 atoms, 6 defect positions): 2.5 min on 16 vCPUs (Intel Xeon).", "r²SCAN relaxation in a fixed cell, 2 runs (128 atoms, 4 k-points, 7 steps): 62 to 76 s each on 16 vCPUs (AMD EPYC).", "r²SCAN single point, 3 runs (128 atoms): from 61 s (4 k-points, spin-polarised) to 70 s (2×2×2 k-mesh) on 16 vCPUs (AMD EPYC), summing to 3.3 min.", "r²SCAN single point, 2 runs (32 atoms): 15 s (16 k-points) and 26 s (32 k-points) on 4 vCPUs (AMD EPYC).", "Together these used 2.2 vCPU-hours.", "Its runs, timed or not, include those on the perfect crystal."]}}